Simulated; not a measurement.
{"formula": "Ca3Y", "space_group": "P-6m2", "property": "electric field gradients and quadrupole couplings", "method": {"name": "r²SCAN", "program": "dft", "known_error": "In our tests on 74 crystals, none a known magnet or with a U, 83 quadrupole couplings lay typically 10% from the measured ones, but small ones can be far off, and in four salts with nearly degenerate d orbitals Fe's Mössbauer splittings were mostly 1.6 to 3 times too large."}, "notes": ["The gradients are for atoms at rest. Vzz is the tensor's principal value of largest size. A coupling is the size of eQVzz/h, for the isotope's tabulated quadrupole moment Q (Stone, IAEA, INDC(NDS)-0833, 2021). A site's number counts its element's sites in the structure's order.", "The gradients are those of the magnetic state, whose order, uneven filling of the orbitals or slight distortion can give a site a gradient or an asymmetry that the structure's symmetry forbids. Where it makes a site's atoms differ, the largest is given. An NQR line leaves out the hyperfine field of that order, which would split it.", "The remaining notes are on the crystal's structure and ground state.", "r²SCAN can give a metal moments that are too large, or that the real one lacks, and can choose the wrong order."], "caution": "Some of these results are doubtful; see the notes after them.", "values": {"sites": {"Ca1": {"Vzz_1e21_V_per_m2": -0.93, "asymmetry": 0.0, "Vzz_axis": "along c", "isotope": "43Ca", "quadrupole_coupling_size_MHz": 0.913, "highest_NQR_line_MHz": 0.196}, "Ca2": {"Vzz_1e21_V_per_m2": -1.18, "asymmetry": 0.0, "Vzz_axis": "along c", "isotope": "43Ca", "quadrupole_coupling_size_MHz": 1.17, "highest_NQR_line_MHz": 0.25}, "Y": {"Vzz_1e21_V_per_m2": -0.13, "asymmetry": 0.0}}}, "structure": {"cell": {"a": 3.803, "c": 12.733}, "sites": [["Ca", "1a", 0, 0, 0], ["Ca", "2h", "1/3", "2/3", 0.2587], ["Y", "1b", 0, 0, 0.5]], "relaxed_in": "r²SCAN", "starting_structure": "a calculated one from the Alexandria database"}, "ground_state": {"method": "r²SCAN", "program": "dft", "energy_above_hull_meV_per_atom": 53, "magnetic_order": "antiferromagnetic"}, "notes_on_the_results": {"notes": ["At Y, a coarser mesh of k-points may change the gradient by up to a quarter, or by 0.04 × 10²¹ V/m² where it is small.", "The remaining notes are on the crystal's structure and ground state.", "Another structure of this formula, one from Alexandria in space group P4/nmm, lies 16 meV per atom below the crystal."]}, "run_times": {"this_property": ["r²SCAN single point with electric field gradients, 2 runs (8 atoms, spin-polarised): 3.5 min (867 k-points) and 6.7 min (1,936 k-points) on 16 vCPUs (Intel Xeon)."]}}